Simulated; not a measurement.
{"formula": "La2ZnNiO6", "space_group": "C2/m", "property": "electronic permittivity and Born charges", "method": {"name": "HSE06 perturbation theory, with the ions held, on the structure from r²SCAN+U (U = 2.4 eV on Ni)", "program": "dft", "known_error": "In our tests of HSE06 on 19 crystals without moments, the electronic permittivity was typically 2% from the measured one, and at worst 35% too low."}, "notes": ["The indices and the reflectance, at normal incidence, hold well below the gap and above the vibrations, and the polarisability is by Clausius and Mossotti's relation. A single permittivity is a mean over directions, and the single index and the reflectance follow from the mean electronic permittivity. The principal indices are listed lowest first, and the birefringence is their spread.", "Tensors have x along a and y in the plane of a and b, and a Born tensor is that of the atom at its site's listed position, with a row for each direction of the field. An element's sites are numbered in the structure's order.", "The structure's stability wasn't tested in HSE06.", "The remaining notes are on the crystal's structure and ground state.", "In a compound of low-spin Fe, Co or Ni without moments, the gap in r²SCAN+U can be too wide as well as too narrow."], "caution": "Some of these results are doubtful; see the notes after them.", "values": {"electronic_permittivity": 6.53, "refractive_index": 2.56, "principal_refractive_indices": [2.536, 2.552, 2.58], "birefringence": 0.043, "reflectance_below_the_gap": 0.191, "electronic_polarisability_Å3_per_formula_unit": 17.8, "electronic_permittivity_tensor": [[6.56, 0, -0.11], [0, 6.51, 0], [-0.11, 0, 6.52]], "born_charges_e": [{"site": "La", "mean": 4.29, "tensor": [[4.25, 0, 0.05], [0, 4.23, 0], [-0.47, 0, 4.38]]}, {"site": "Zn", "mean": 3.21, "tensor": [[3.17, 0, -0.35], [0, 3.18, 0], [0.27, 0, 3.26]]}, {"site": "Ni", "mean": 2.6, "tensor": [[2.7, 0, 0.27], [0, 2.54, 0], [-0.28, 0, 2.57]]}, {"site": "O1", "mean": -2.41, "tensor": [[-2.47, 0, -0.77], [0, -1.8, 0], [-0.45, 0, -2.97]]}, {"site": "O2", "mean": -2.39, "tensor": [[-2.36, 0.48, 0.38], [0.65, -2.64, -0.35], [0.46, -0.43, -2.16]]}]}, "structure": {"cell": {"a": 9.423, "b": 5.426, "c": 5.522, "beta": 125.44}, "sites": [["La", "4i", 0.2491, 0, 0.7453], ["Zn", "2a", 0, 0, 0], ["Ni", "2d", 0, 0.5, 0.5], ["O", "4i", 0.2601, 0, 0.1945], ["O", "8j", 0.0357, 0.2581, 0.2974]], "relaxed_in": "r²SCAN+U (U = 2.4 eV on Ni)", "starting_structure": "a calculated one from the Alexandria database"}, "ground_state": {"method": "r²SCAN+U", "program": "dft", "energy_above_hull_meV_per_atom": 2, "magnetic_order": "none"}, "notes_on_the_results": {"notes": ["Where the gap without exact exchange is narrow or closed, as it is here, HSE06's electronic permittivity can be far off."]}, "run_times": {"this_property": ["HSE06 single point (10 atoms, 48 k-points): 9 s on 16 vCPUs (Intel Xeon).", "HSE06 DFPT permittivity and Born charges with their ground state (10 atoms, 48 k-points, further k-points of its own for the field's response): 92 s on 16 vCPUs (Intel Xeon).", "Together these used 27 vCPU-minutes."]}}